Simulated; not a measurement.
{"formula": "PdIr5S8", "space_group": "F-43m", "property": "electric field gradients and quadrupole couplings", "method": {"name": "r²SCAN", "program": "dft", "known_error": "These runs use's own PAW data, which differ from the ground state's."}, "notes": ["The gradients are for atoms at rest. Vzz is the tensor's principal value of largest size. A coupling is the size of eQVzz/h, for the isotope's tabulated quadrupole moment Q (Stone, IAEA, INDC(NDS)-0833, 2021). A site's number counts its element's sites in the structure's order.", "Spin–orbit coupling is left out, which can move the gradients at and beside Ir. In our tests it moved some heavy elements' by next to nothing, and Bi's in Bi₂Se₃ by over half."], "caution": "Some of these results are doubtful; see the notes after them.", "values": {"sites": {"Pd": {"Vzz_1e21_V_per_m2": null}, "Ir1": {"Vzz_1e21_V_per_m2": 3.25, "asymmetry": 0.0, "Vzz_axis": "along ⟨100⟩", "isotope": "191Ir", "quadrupole_coupling_size_MHz": 64.1, "highest_NQR_line_MHz": 32.0}, "Ir2": {"Vzz_1e21_V_per_m2": -7.53, "asymmetry": 0.05, "Vzz_axis": "at 55° to its shortest bond (to S)", "isotope": "191Ir", "quadrupole_coupling_size_MHz": 149, "highest_NQR_line_MHz": 74.3}, "S1": {"Vzz_1e21_V_per_m2": 4.1, "asymmetry": 0.17, "isotope": "33S", "quadrupole_coupling_size_MHz": 6.88, "highest_NQR_line_MHz": 3.46}, "S2": {"Vzz_1e21_V_per_m2": -1.46, "asymmetry": 0.12, "isotope": "33S", "quadrupole_coupling_size_MHz": 2.44, "highest_NQR_line_MHz": 1.22}}}, "structure": {"cell": {"a": 9.881}, "sites": [["Pd", "4a", 0, 0, 0], ["Ir", "4c", 0.25, 0.25, 0.25], ["Ir", "16e", 0.6263, 0.6263, 0.6263], ["S", "16e", 0.3838, 0.3838, 0.3838], ["S", "16e", 0.8634, 0.8634, 0.8634]], "relaxed_in": "r²SCAN", "starting_structure": "a calculated one from the Alexandria database"}, "ground_state": {"method": "r²SCAN", "program": "dft", "energy_above_hull_meV_per_atom": 92, "magnetic_order": "none", "kind_of_order_is_decided_in_this_method": false}, "notes_on_the_results": {"notes": ["In 10²¹ V/m², Vzz comes out as +1.13 (asymmetry 0.00) at Pd. That isn't given as a value, since it's what is left of large parts that cancel, on which our codes have disagreed.", "At Ir1, a coarser mesh of k-points changes the gradient by 5%.", "By Löwdin's projections in the DFT code, Ir1's d orbitals hold 7.94 electrons, and dxy + dx²−y² − (dxz + dyz)/2 − dz² is −0.25, with z along the axis of Vzz; Ir2's d orbitals hold 7.85 electrons, and dxy + dx²−y² − (dxz + dyz)/2 − dz² is −0.06, with z along the axis of Vzz. These counts move charge from anions to cations, so they compare only between sites with like neighbours, and to about 0.03 electron. A positive imbalance makes Vzz more positive, but uneven p orbitals, which aren't counted, often outweigh it.", "The structure's symmetry would allow no gradient at Ir1, but the calculated crystal lies slightly off that symmetry, by too little to be shown.", "The gradient at Ir1 and Ir2 is less sure than the known error says.", "At S1 and S2, a coarser mesh of k-points may change the gradient by up to a quarter, or by 0.04 × 10²¹ V/m² where it is small."]}, "run_times": {"this_property": ["r²SCAN single point with electric field gradients (14 atoms, 9×9×9 k-mesh): 50 s on 4 vCPUs (Intel Xeon).", "r²SCAN single point with electric field gradients on a coarser k-mesh as a check (14 atoms, 7×7×7 k-mesh): 45 s on 4 vCPUs (Intel Xeon).", "r²SCAN single point (14 atoms, 7×7×7 k-mesh): 65 s on 4 vCPUs (Intel Xeon).", "Together these used 11 vCPU-minutes."]}}